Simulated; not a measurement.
{"formula": "GeO2", "space_group": "P6_222", "property": "band gap", "method": {"name": "HSE06, without phonons or spin–orbit coupling, but for the values that name the coupling", "program": "dft", "known_error": "In our tests on crystals other than halides to which it gave 4 to 6 eV, HSE06 missed 14 measured band gaps by 0.4 eV on average, nearly always too narrow, and 28 edges of absorption by as much, either way."}, "structure": {"cell": {"a": 5.369, "c": 5.888}, "sites": [["Ge", "3c", 0.5, 0, 0], ["O", "6j", 0.1994, 0.3988, 0.5]], "relaxed_in": "r²SCAN", "starting_structure": "a calculated one from the Alexandria database"}, "values": {"band_gap_eV": 5.28, "gap_type": "indirect", "valence_top_at": "M", "conduction_bottom_at": "Γ", "least_direct_gap_eV": 5.35, "least_direct_gap_at": "Γ", "band_gap_with_spin_orbit_eV": 5.28}, "measured": ["Measured on GeO2 (rutile, P42/mnm): band gap 4.68 eV (10 K, optical absorption).", "Measured on GeO2 (rutile, P42/mnm): band gap 4.68 eV.", "Measured on GeO2 (rutile, P42/mnm): band gap 4.6 eV."], "ground_state": {"method": "r²SCAN", "program": "dft", "energy_above_hull_meV_per_atom": 134, "band_gap_eV": 4.03, "magnetic_order": "none"}, "notes_on_the_results": {"notes": ["Spin–orbit coupling doesn't change the gap in r²SCAN on this structure, and so is taken not to change HSE06's.", "The remaining notes are on the crystal's structure and ground state.", "The crystal lies 134 meV per atom above another structure of this formula, one from the Materials Project in space group P4_2/mnm."]}, "run_times": {"this_property": ["HSE06 single point with band energies (9 atoms, 4×4×4 k-mesh, bands at 3 k-points): 24 s on 16 vCPUs (Intel Xeon).", "r²SCAN+SOC single point with band energies (9 atoms, 100 k-points, with a search for the band edges over many further k-points): 18 s on 16 vCPUs (Intel Xeon).", "Together these used 11 vCPU-minutes.", "Of these, the runs added for a study of the band edges with spin–orbit coupling (methods run: r²SCAN+SOC) used 4.8 vCPU-minutes.", "A calculation may also rest on runs that weren't added for it."]}}